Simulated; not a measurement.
{"formula": "K2WBr4Cl2", "space_group": "C2/m", "property": "refractive index and optical absorption", "method": {"name": "r²SCAN+U+rVV10 by independent particles, moved to HSE06's gap, without excitons, local fields, phonons or spin–orbit coupling", "program": "dft", "known_error": "We have no test on magnets, and in our tests on 54 other crystals with direct gaps over 1.2 eV, it missed the refractive index measured below the gap by 3% on average."}, "notes": ["In a magnet one shift for all transitions is crude, and those within an ion's own shell, which colour many such crystals, are missing. If p, d or f levels of W form a band edge, spin–orbit coupling mixes them, which can brighten a weak or forbidden transition, though not one that parity forbids, and can shrink the spread between polarisations.", "Spin–orbit coupling, which is left out, may change the gap and this spectrum.", "The onsets share the error of HSE06's gap. In our one test on a magnet of a 4d or 5d metal HSE06's gap was about 2 eV wider than the measured one, and in 44 magnetic insulators of 3d metals it missed by 0.7 eV on average.", "The remaining notes are on the crystal's structure and ground state.", "The magnetic orders were compared without spin–orbit coupling, which is strong on W, and can change which is lowest.", "r²SCAN+U+rVV10 can choose the wrong magnetic order, or give one to a crystal that really has none."], "caution": "Some of these results are doubtful; see the notes after them.", "values": {"refractive_index_at_long_wavelengths": 2.01, "electronic_permittivity": 4.03, "refractive_index_at_589_nm": 2.19, "refractive_index_at_589_nm_by_polarisation": {"at 19° from a": 2.12, "at 24° from b": 2.2, "at 54° from c": 2.23}, "birefringence_at_long_wavelengths": 0.035, "birefringence_at_589_nm": 0.11, "abbe_number": null, "onset_of_direct_absorption_at_1_per_μm_eV": 1.5, "onset_above_band_gap_eV": 0.29, "onset_of_direct_absorption_at_10_per_μm_eV": 3.42, "direct_absorption_at_589_nm_per_μm": 0.11, "efficiency_of_an_ideal_solar_cell_0.5_μm_thick_by_direct_absorption_percent": 13.3}, "structure": {"cell": {"a": 12.202, "b": 7.336, "c": 7.517, "beta": 128.8}, "sites": [["K", "4i", 0.2487, 0, 0.7727], ["W", "2a", 0, 0, 0], ["Br", "8j", 0.0319, 0.2451, 0.2723], ["Cl", "4i", 0.2456, 0, 0.1948]], "relaxed_in": "r²SCAN+U+rVV10 (U = 3 eV on W)", "starting_structure": "a calculated one, made by putting other elements into a structure from the Materials Project or the Crystallography Open Database and relaxing it with the learned potential PET-OMat"}, "ground_state": {"method": "r²SCAN+U+rVV10", "program": "dft", "energy_above_hull_meV_per_atom": 1, "magnetic_order": "antiferromagnetic"}, "notes_on_the_results": {"notes": ["Every transition is moved down by 0.23 eV, which makes the least direct gap 1.50 eV, as in HSE06. The band gap in HSE06 is 1.22 eV, and without phonons nothing is absorbed between the two.", "The transition across r²SCAN+U+rVV10's least direct gap is forbidden or nearly so: its Kane energy 2|p|²/m is under 0.01 eV. No transition at that point up to 3.0 eV higher has a mean Kane energy of 1 eV.", "Some polarisation reaches 1 per μm at 1.50 eV, but from 1.68 to 2.18 eV none does, and only at 2.32 eV do they all. The first polarisation lies at 43° from b and the last at 21° from a, 60° apart. In between, the strongest absorption falls back to 0.04 per μm, at 1.84 eV.", "Up to 9 eV, the mean ε₂, smoothed by 0.1 eV, has peaks of 1.4 at 2.6 eV, 1.7 at 3.5 eV, 3.0 at 5.4 eV and 4.2 at 8.6 eV.", "Light of 589 nm lies above the direct gap, so the index there is the real part of a complex one, which we haven't tested and which can change fast with the wavelength. The mean index rises by 0.0675 from 656 to 486 nm, for an Abbe number of 17.6, which doesn't count, since the crystal absorbs at or near those wavelengths.", "Sunlight (AM1.5G) offers 39.2 mA/cm² above the band gap of 1.22 eV, of which a film 500 nm thick on a mirror, with no reflection at its front, absorbs 16.1 by direct transitions. With only the radiative loss of a perfect absorber with that gap, a film's efficiency would be 13.3%.", "A weaker band lies below the main absorption, and the onset at 1 per μm may be either's.", "The remaining notes are on the crystal's structure and ground state.", "The gap in r²SCAN+U+rVV10 may be too narrow, but a U on Mo or W can also open a gap in a crystal that is really a metal."]}, "run_times": {"this_property": ["HSE06 single point with band energies, 2 runs (18 atoms, 18 k-points, bands at 6 k-points, spin-polarised): 81 to 95 s each on 32 vCPUs (Intel Xeon).", "PBEsol+U single point, 2 runs (18 atoms, 4 k-points, spin-polarised): 6 to 27 s each on 4 vCPUs.", "PBEsol+U search for the lowest filling of the orbitals (18 atoms, 4 k-points, spin-polarised, light settings): 2.4 min on 4 vCPUs (Intel Xeon).", "r²SCAN+U+rVV10 single point with independent-particle optics (18 atoms, 72 k-points, 36-point k-mesh for the optics, 177 bands, k·p interpolation between the k-points, spin-polarised): 2.5 min on 16 vCPUs (Intel Xeon).", "r²SCAN+U+rVV10 single point with independent-particle optics (18 atoms, 72 k-points, 1 k-point for the optics, 44 empty bands, spin-polarised): 74 s on 16 vCPUs (AMD EPYC).", "Together these used 2.8 vCPU-hours."]}}